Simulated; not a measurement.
{"formula": "HfNiIr", "space_group": "Cmcm", "property": "orbital make-up of the electronic states", "method": {"name": "r²SCAN, with Löwdin's projections of the states", "program": "our DFT code", "known_error": "In our tests on 61 crystals, our DFT code and VASP agreed within 0.05 eV on a centre and 1 point on a share nine times in ten, but another choice of orbitals often changes a share by 10 to 60% of itself, and typically moves a centre by 0.1 eV, or by 0.3 for an early metal's d and 0.7 for a metal's p."}, "notes": ["Our DFT code projects the states on free atoms' orbitals, made orthogonal by Löwdin's method, and our own script averages over energy, so counts and shares are approximate.", "A shell's centre is the mean energy of the middle 80% of its filled states, over all its element's atoms, and its marks are the means around their 10% and 90% points. Its count includes its share of the bonds, so a formally empty shell has one too.", "Energies are from the Fermi level, and states are counted down to −12 eV, or −17 for Hf 5d. A shell may have gaps between its marks, so its centre is a mean and needn't be a level. Weight in a distant band can pull a mark far out, and the centre too.", "Densities of states are of both spins, and are converged to about 5%, except beside narrow peaks and in dips. Those at the Fermi level are averaged over about 0.1 eV, so beside a steep edge they take in its tail.", "The rest of the states lies in shells that aren't named, such as most elements' outer s, or in no orbital, as between the atoms. Most metals' empty p shells aren't projected on, so their neighbours' counts and shares take in part of that weight.", "These states are calculated without spin–orbit coupling, which would split Hf 5d and Ir 5d."], "caution": "The crystal's structure or ground state is in some doubt; see the notes after the results.", "values": {"filled_shells": {"Hf 5d": {"electrons_per_atom": 3.1, "centre_eV": -3.3, "lower_mark_eV": -5.5, "upper_mark_eV": -1.0}, "Ni 3d": {"electrons_per_atom": 8.8, "centre_eV": -1.93, "lower_mark_eV": -3.7, "upper_mark_eV": -0.8}, "Ir 5d": {"electrons_per_atom": 8.0, "centre_eV": -3.2, "lower_mark_eV": -5.0, "upper_mark_eV": -1.1}}, "states_at_the_fermi_level_per_eV_per_atom": 0.56, "mean_states_per_eV_per_atom_in_ranges_from_the_fermi_level": {"−1.5 to 0 eV": 1.16, "−0.3 to 0 eV": 0.58, "0 to 0.3 eV": 0.51, "0 to 1.5 eV": 0.48}, "shares_at_the_fermi_level_percent": {"Ni 3d": 31, "Ir 5d": 30, "Hf 5d": 21, "the rest": 18}, "states_at_the_fermi_level_per_eV_per_atom_of_its_element": {"Hf 5d": 0.36, "Ni 3d": 0.51, "Ir 5d": 0.5}}, "structure": {"cell": {"a": 3.707, "b": 12.152, "c": 3.953}, "sites": [["Hf", "4c", 0, 0.1007, 0.25], ["Ni", "4c", 0, 0.7493, 0.25], ["Ir", "4c", 0, 0.4106, 0.25]], "relaxed_in": "r²SCAN", "starting_structure": "a calculated one from the Alexandria database"}, "ground_state": {"method": "r²SCAN", "program": "our DFT code", "energy_above_hull_meV_per_atom": 65, "magnetic_order": "none"}, "notes_on_the_results": {"notes": ["Within 1.5 eV of the Fermi level the density of states, per eV and atom and averaged over about 0.1 eV, is highest (2.41) at the lower end of that range. Within 1.5 eV of the Fermi level it is lowest (0.42) at +1.45 eV.", "The remaining notes are on the crystal's structure and ground state.", "Another structure of this formula, one built by analogy with a form of ZrNiIr, in space group P6_3/mmc, lies 63 meV per atom below the crystal."]}, "run_times": {"this_property": ["Our DFT code, r²SCAN single point with density of states (6 atoms, 900 k-points, 6,137-point k-mesh for the density of states): 21 s on 16 vCPUs (AMD EPYC)."]}}